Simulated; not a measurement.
{"formula": "VSi2", "space_group": "P6_222", "property": "Raman spectrum", "method": {"name": "harmonic modes at Γ, from force constants by displacements in r²SCAN", "program": "The DFT code, with our own scripts for the modes and their symmetries", "known_error": "In our tests on 8 metals, half of 23 measured Raman lines were met within 2.1%, but three were 13 to 15% off."}, "notes": ["Only a few kinds of bond are examined in naming a mode's motion, so it may also stretch others.", "The lines' areas aren't calculated.", "Scattering by magnons is left out.", "The k-points can move a metal's low modes far: in our tests a denser mesh raised one by half in one metal, and made a large imaginary one real in another."], "caution": "Some of these results are doubtful; see the notes after them.", "structure": {"cell": {"a": 4.53, "c": 6.325}, "sites": [["V", "3c", 0.5, 0, 0], ["Si", "6i", 0.1626, 0.3252, 0]], "relaxed_in": "r²SCAN", "starting_structure": "a calculated one from the Materials Project"}, "values": {"lines_allowed_by_symmetry": 9, "strongest_line_cm-1": null, "strongest_line_percent_of_area": null, "strongest_line_efficiency_1e-9_per_cm_per_sr": null, "total_efficiency_1e-9_per_cm_per_sr": null, "lines": [{"frequency_cm-1": 237, "symmetry": "E1", "kinetic_energy_and_motion": "Si 69%, V 31%"}, {"frequency_cm-1": 257, "symmetry": "E2", "kinetic_energy_and_motion": "V 60%, Si 40%"}, {"frequency_cm-1": 268, "symmetry": "E1", "kinetic_energy_and_motion": "Si 75%, V 25%"}, {"frequency_cm-1": 312, "symmetry": "E1", "kinetic_energy_and_motion": "V 59%, Si 41%; stretches V–Si"}, {"frequency_cm-1": 340, "symmetry": "E2", "kinetic_energy_and_motion": "Si 79%, V 21%"}, {"frequency_cm-1": 380, "symmetry": "A1", "kinetic_energy_and_motion": "Si 100%; stretches Si–Si and V–Si"}, {"frequency_cm-1": 382, "symmetry": "E1", "kinetic_energy_and_motion": "Si 63%, V 37%; stretches V–Si"}, {"frequency_cm-1": 393, "symmetry": "E2", "kinetic_energy_and_motion": "Si 81%, V 19%; stretches V–Si and Si–Si"}, {"frequency_cm-1": 433, "symmetry": "E2", "kinetic_energy_and_motion": "Si 100%; stretches Si–Si"}], "optical_modes_by_where_symmetry_allows_them": {"Raman": "A1 + 4E2", "infrared": "2A2", "Raman and infrared": "4E1", "neither Raman nor infrared": "3B1 + 2B2"}}, "ground_state": {"method": "r²SCAN", "program": "dft", "energy_above_hull_meV_per_atom": 0, "magnetic_order": "ferromagnetic", "kind_of_order_is_decided_in_this_method": false}, "notes_on_the_results": {"notes": ["In r²SCAN the crystal has no gap, so any laser would be in resonance.", "A separate calculation of its harmonic spectrum, by frozen waves, found no imaginary mode at its own wavevectors.", "The remaining notes are on the crystal's structure and ground state.", "The magnetic order is undecided, since the lowest states are too close to rank with confidence. DFT often gives a metal weak moments that the real one lacks, so this one's may not be real."]}, "run_times": {"this_property": ["r²SCAN finite-difference Γ-point phonons with their ground state (9 atoms, 968 k-points, spin-polarised): 5.8 min on 16 vCPUs (AMD EPYC)."]}}